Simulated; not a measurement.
{"formula": "CsK2Sb", "space_group": "Fm-3m", "property": "point defect", "of": {"defect": "interstitial H"}, "method": {"name": "DD-RSH-CAM supercell at one k-point, with the atoms held where r²SCAN+rVV10 left them after a search in PBEsol, and corrected for its size", "program": "Our DFT code for the hybrid's energies, with VASP 6.6.1 for the search and the defect's orbitals, our DFT code for the band gap and the permittivities, and pydefect 0.10.1 for the correction", "known_error": "Hydrogen's levels were 0.13 eV from measured ones on average in eight semiconductors. Those checks against measurement, and any on this hybrid's levels in the notes, took its energies from VASP, and weren't repeated with our DFT code's, which are used here."}, "notes": ["Charges from +1 to −1 were calculated, in a supercell of 48 atoms whose images lie 12.1 Å apart. There, at one mean-value k-point, away from Γ, VASP relaxed ten defect structures with PBEsol, and then, with r²SCAN+rVV10, the best at each charge that the defect held. A relaxation stops, often at its first step in the second functional, once it is predicted to gain under 4 meV more in the first or 8 meV in the second, and that gain is counted. One that runs out of steps may have up to 50 meV left. The size correction (after Kumagai and Oba) uses a static permittivity of 13.3.", "Only its likeliest places were calculated, so a lower one may have been missed. Only the nearest neighbours are listed, so longer bonds may be left out.", "The remaining notes are on the crystal's structure and ground state.", "The gap in r²SCAN+rVV10 is typically 20 to 30% too narrow, by our tests.", "With spin–orbit coupling a gap in r²SCAN+rVV10 is usually too narrow, so it needn't be nearer the real one than the gap without."], "caution": "Some of these results are doubtful; see the notes after them.", "structure": {"cell": {"a": 8.547}, "sites": [["Cs", "4a", 0, 0, 0], ["K", "8c", 0.25, 0.25, 0.25], ["Sb", "4b", 0.5, 0.5, 0.5]], "relaxed_in": "r²SCAN+rVV10", "starting_structure": "a calculated one from the Materials Project"}, "values": {"host_band_gap_eV": 2.12, "stable_charges": [1, -1], "transition_levels": [{"charges": "+1/-1", "above_valence_band_eV": 1.48, "below_conduction_band_eV": 0.65}]}, "ground_state": {"method": "r²SCAN+rVV10", "program": "our DFT code", "energy_above_hull_meV_per_atom": 0, "magnetic_order": "none"}, "notes_on_the_results": {"notes": ["VASP then ran DD-RSH-CAM on three of the defect's structures and on the perfect cell, with the atoms held. Those are the states that were stable in r²SCAN or might become so, and the hybrid hasn't tested any other charge. The valence-band top is the perfect cell's highest level, moved by r²SCAN's step from its k-point to the true top, and the gap of 2.1 eV is DD-RSH-CAM's by our DFT code. These values leave out spin–orbit coupling, which narrows the ground state's gap by 0.15 eV. DD-RSH-CAM's share of exact exchange falls from 100% at short range to 16% at long range, which is the inverse of the crystal's electronic permittivity, and is half way between at 0.4 Å. Our DFT code then ran each of VASP's DD-RSH-CAM supercells again, with its own PAW files, starting from VASP's spins, and sought no other spin. The hybrid's energies and forces, the potentials for its size corrections and the perfect cell's levels are all our DFT code's. VASP's runs give only the shapes and heights of the defect's orbitals, which decide whether a state counts, and the atoms' shares of the spin.", "As the Fermi level rises through the gap, the defect's charge goes from +1 to −1. (+1/−1) lies 1.48 eV above the valence-band top and 0.65 eV below the conduction-band bottom. It takes more than one electron at once (negative U), and there the charge 0 lies 0.13 eV higher.", "Counting from the valence-band top, the study from r²SCAN+rVV10's energies, in HSE06's gap of 1.8 eV, has (+1/−1) at 1.24 eV. That puts (+1/−1) 0.53 eV below HSE06's conduction-band bottom.", "At a charge of +1, it has 1 Sb at 1.77 Å. At a charge of −1, it has 2 K at 2.37 Å and 2 Cs at 2.63 to 2.69 Å, and one Cs atom has moved 0.7 Å towards it.", "Not every starting structure settled in the search for a distortion that traps an electron at a charge of +1, so a lower state at a charge of 0 may have been missed."]}, "run_times": {"this_property": ["Our DFT code, r²SCAN DFPT permittivity and Born charges with their ground state (4 atoms, 5×5×5 k-mesh, further k-points of its own for the field's response): 33 s on 4 vCPUs (AMD EPYC).", "Our DFT code, RPA@r²SCAN dielectric matrix at one q-point with its ground state (4 atoms, 4 k-points, 651 empty bands, 150 eV screening cutoff): 9 s on 16 vCPUs (AMD EPYC).", "Our DFT code, DD-RSH-CAM single point (4 atoms, 4×4×4 k-mesh): 16 s on 16 vCPUs (AMD EPYC).", "Our DFT code, DD-RSH-CAM's screened stand-in single point with band energies (4 atoms, 4×4×4 k-mesh, bands at 1 k-point): 11 s on 16 vCPUs (AMD EPYC).", "Our DFT code, r²SCAN single point, 2 runs (4 atoms): 3 s (4×4×4 k-mesh) and 3 s (6×6×6 k-mesh) on 4 vCPUs (AMD EPYC).", "Our DFT code, r²SCAN single point with band energies, 2 runs (4 atoms, 4×4×4 k-mesh): 3 s (bands at 11 k-points) and 4 s (bands at 32 k-points) on 4 vCPUs (AMD EPYC).", "Our DFT code, HSE06 single point with band energies (4 atoms, 4×4×4 k-mesh, bands at 1 k-point): 14 s on 16 vCPUs (AMD EPYC).", "Our DFT code, r²SCAN single point with band energies (4 atoms, 5×5×5 k-mesh, bands at 4 k-points): 5 s on 4 vCPUs (AMD EPYC).", "Our DFT code, r²SCAN DFPT Γ-point phonons, permittivity and Born charges with their ground state (4 atoms, 5×5×5 k-mesh, further k-points of its own for the field's response): 35 s on 4 vCPUs (AMD EPYC).", "pydefect, finite-size charge corrections, 18 runs: 1 to 3 s each on 4 vCPUs, summing to 41 s.", "Our DFT code, DD-RSH-CAM single point of a supercell, 4 runs (1 k-point): from 4.6 min (49 atoms) to 51 min (49 atoms, spin-polarised) on 4 vCPUs (Intel Xeon), summing to 78 min.", "Its runs, timed or not, include those on the perfect crystal, and the semilocal search for the defect's structures."]}}